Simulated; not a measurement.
{"formula": "Cu(IO3)2", "space_group": "P2_1/m", "property": "band gap", "method": {"name": "HSE06, without phonons or spin–orbit coupling, but for the values that name the coupling", "program": "dft", "known_error": "In our tests on nine magnetic oxides of copper, HSE06's gap was always wider than the measured one, by 1.4 eV on average."}, "notes": ["The least direct gap is taken within one spin.", "Excitations within a partly filled d shell can absorb light far below this gap.", "That is with the moments along c, and is only an estimate, since a magnet's band edges may be other states in the two methods.", "Coordinates of k are in the reciprocal axes of the conventional cell.", "The remaining notes are on the crystal's structure and ground state.", "r²SCAN+rVV10 can choose the wrong magnetic order, or give one to a crystal that really has none."], "caution": "The crystal's structure or ground state is in some doubt; see the notes after the results.", "structure": {"cell": {"a": 4.943, "b": 6.276, "c": 8.157, "beta": 91.91}, "sites": [["Cu", "2a", 0, 0, 0], ["I", "2e", 0.0271, 0.25, 0.6563], ["I", "2e", 0.4645, 0.25, 0.2639], ["O", "2e", 0.1378, 0.25, 0.8804], ["O", "2e", 0.6995, 0.25, 0.1023], ["O", "4f", 0.2393, 0.0309, 0.1913], ["O", "4f", 0.2478, 0.0349, 0.5956]], "relaxed_in": "r²SCAN+rVV10", "starting_structure": "a calculated one from the Materials Project"}, "values": {"band_gap_eV": 3.45, "gap_type": "between opposite spins", "valence_top_at": "zone-boundary point k = (0.5, 0, −0.5)", "conduction_bottom_at": "Γ", "least_direct_gap_eV": 3.73, "least_direct_gap_at": "Γ", "band_gap_with_spin_orbit_eV": 3.44, "sizes_of_the_largest_moments_within_atomic_spheres_μB": {"Cu": 0.77}}, "ground_state": {"method": "r²SCAN+rVV10", "program": "dft", "energy_above_hull_meV_per_atom": 0, "band_gap_eV": 1.08, "band_gap_with_spin_orbit_eV": 1.07, "magnetic_order": "ferromagnetic", "kind_of_order_is_decided_in_this_method": false}, "notes_on_the_results": {"notes": ["The valence top is in the majority spin, and the conduction bottom in the other.", "The gap with spin–orbit coupling is HSE06's, less the 0.01 eV that the coupling takes from the gap in r²SCAN+rVV10 on this structure.", "The remaining notes are on the crystal's structure and ground state.", "The magnetic order is undecided, since the lowest states are too close to rank with confidence.", "The gap depends on the order: in r²SCAN+rVV10 and on the same k-points, another state, with opposed spins and no net moment, has a gap that is 0.11 eV wider."]}, "run_times": {"this_property": ["HSE06 single point with band energies (18 atoms, 36 k-points, bands at 8 k-points, spin-polarised): 93 s on 16 vCPUs (AMD EPYC)."]}}